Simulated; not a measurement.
{"formula": "In2GeS4", "space_group": "C2/m", "property": "surface energy and band edges", "of": {"face": "(2 0 1)", "termination": "S, with S at 0.11 Å and In at 0.49 Å beneath it as cut"}, "method": {"name": "r²SCAN on a slab, with HSE06 for the band edges that are marked so", "program": "dft", "known_error": "In our tests on ten faces, ionisation energies were on average 0.4 eV off in HSE06 and 0.8 in r²SCAN, and up to 1.1 and 1.7 too low (MgO), and seven faces' affinities 0.3 and 0.4 eV off on average, and up to 0.9 and 1.2; the surface energy is untested."}, "notes": ["The cut breaks 9.2 In–S (2.80 Å) and 4.6 Ge–S (2.70 Å) bonds per nm², for the two new faces together.", "The slab is bare and stoichiometric. A learned potential (PET-OMat) chose its cut and starting positions, from which r²SCAN relaxed it, with its middle held. A reconstruction may have been missed."], "caution": "Some of these results are doubtful; see the notes after them.", "values": {"surface_energy_J_per_m2": 0.16, "ionisation_energy_eV": 5.24, "electron_affinity_eV": 4.47, "ionisation_energy_hse06_eV": 5.43, "electron_affinity_hse06_eV": 4.28, "gap_at_face_eV": 0.77, "tensile_surface_stress_averaged_over_directions_N_per_m": -0.4, "outer_atoms_move_out_from_slab_middle_A": {"S": -0.03}}, "structure": {"cell": {"a": 13.735, "b": 3.85, "c": 6.51, "beta": 114.57}, "sites": [["In", "4i", 0.2741, 0, 0.2865], ["Ge", "2a", 0, 0, 0], ["S", "4i", 0.1263, 0, 0.4474], ["S", "4i", 0.3612, 0, 0.007]], "relaxed_in": "r²SCAN", "starting_structure": "a calculated one from the Alexandria database", "slab": {"atoms": 42, "thickness_A": 21.7, "surface_cell": {"a": 3.85, "b": 11.42, "gamma": 80.3}}}, "ground_state": {"method": "r²SCAN", "program": "dft", "energy_above_hull_meV_per_atom": 80, "magnetic_order": "none"}, "notes_on_the_results": {"notes": ["The surface energy isn't converged with thickness: a thinner slab gives 0.21 J/m².", "The surface stress isn't converged with thickness: a thinner slab gives 0.0 N/m.", "The remaining notes are on the crystal's structure and ground state.", "Another structure of this formula, one built by analogy with a form of PbIn₂S₄, in space group Pnma, lies 38 meV per atom below the crystal.", "At its size, the gap in r²SCAN is typically 20 to 40% too narrow, by our tests, and can be under half the real one."]}, "run_times": {"this_property": ["The learned potential PET-OMat, first guess at the structure, which DFT may not use (7 atoms): 12 s on 4 vCPUs (AMD EPYC).", "The learned potential PET-OMat, screening and relaxations of candidate slabs, 3 runs (at most 128 atoms): from 42 s (1 face) to 3.4 min (15 faces) on 16 vCPUs, summing to 5.1 min.", "r²SCAN relaxation in a fixed cell, 7 runs (cell with vacuum): from 15 s (28 atoms, 12 k-points, 5 steps) to 75 s (84 atoms, 8 k-points, 8 steps) on 16 vCPUs, summing to 4.3 min.", "r²SCAN single point, 7 runs: from 8 s (7 atoms, 200 k-points) to 86 s (28 atoms, 20 k-points, cell with vacuum) on 4 vCPUs, summing to 4.1 min.", "r²SCAN single point, 7 runs: from 12 s (28 atoms, 24 k-points, cell with vacuum) to 46 s (84 atoms, 15 k-points, cell with vacuum) on 16 vCPUs, summing to 3.4 min.", "r²SCAN single point with band energies (42 atoms, 20 k-points, bands at 20 k-points, cell with vacuum): 4 s on one H100 GPU.", "r²SCAN single point with band energies, 2 runs (7 atoms, bands at 1 k-point): 6 s (108 k-points) and 7 s (135 k-points) on 4 vCPUs.", "r²SCAN single point with band energies, 2 runs (cell with vacuum): 84 s (42 atoms, 24 k-points, bands at 24 k-points) and 2.8 min (84 atoms, 15 k-points, bands at 17 k-points) on 16 vCPUs (Intel Xeon).", "HSE06 single point with band energies (7 atoms, 108 k-points, bands at 8 k-points): 13 s on 16 vCPUs (AMD EPYC).", "HSE06 single point, 3 runs (cell with vacuum): from 36 s (28 atoms, 9 k-points) to 2.8 min (56 atoms, 6 k-points) on 16 vCPUs, summing to 5.8 min.", "Together these used 6.4 vCPU-hours and 4 s of an H100.", "These runs were for 4 cuts of its faces together."]}}